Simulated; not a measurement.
{"formula": "Cu2MnO4", "space_group": "I4_1/amd", "property": "band gap and magnetic moments under pressure", "method": {"name": "r²SCAN+U (U = 1.7 eV on Mn), from cells of slightly less and more volume with the shape and atoms relaxed, at 0 K", "program": "dft", "known_error": "In our tests of r²SCAN on nine mostly stiff crystals without moments, the gap's dE/d ln V was on average 1.0 eV from the measured one and its dE/dP 7 meV per GPa, though a soft crystal's error per GPa can be many times that, and those tests say nothing of a magnet's slopes."}, "notes": ["The remaining notes are on the crystal's structure and ground state.", "r²SCAN binds monovalent Cu in oxides too weakly against divalent Cu and the metal, by about 0.1 eV for each Cu atom in our test against measurement. So it makes Cu₂O unstable against CuO and Cu, though the real one is stable.", "In our tests on oxides of divalent Mn or Ni, the gap in r²SCAN with a U was mostly too narrow, by up to 1.8 eV.", "r²SCAN+U can choose the wrong magnetic order, or give one to a crystal that really has none."], "caution": "Some of these results are doubtful; see the notes after them.", "structure": {"origin_choice": 2, "cell": {"a": 5.472, "c": 10.661}, "sites": [["Cu", "8c", 0, 0, 0], ["Mn", "4b", 0, 0.25, 0.375], ["O", "16h", 0, 0.0251, 0.7459]], "relaxed_in": "r²SCAN+U (U = 1.7 eV on Mn)", "starting_structure": "a calculated one from the Alexandria database"}, "values": {"gap_slope_with_pressure_meV_per_GPa": -22.3, "gap_slope_with_log_volume_eV": 1.38, "least_direct_gap_slope_with_log_volume_eV": 1.49, "log_moment_slope_with_log_volume": 0.2, "hydrostatic_bulk_modulus_GPa": 62.1}, "ground_state": {"method": "r²SCAN+U", "program": "dft", "energy_above_hull_meV_per_atom": 165, "band_gap_eV": 0.34, "magnetic_order": "antiferromagnetic"}, "notes_on_the_results": {"notes": ["With 1% less and more volume (steps of 0.01 in ln V), and the shape and atoms relaxed, in the same magnetic order, the pressure changes by +0.65 and −0.59 GPa, which is a bulk modulus of 62.1 GPa. Each 1% of volume changes a by 0.07% and c by 0.86%.", "The r²SCAN+U gap changes by −14 meV when squeezed and by +13 meV when stretched, so dE/d ln V is 1.38 eV and dE/dP is −22.3 meV per GPa.", "The least direct gap changes by −15 meV when squeezed and by +15 meV when stretched, so its dE/d ln V is 1.49 eV and its dE/dP is −24.1 meV per GPa.", "The integral of the spin density's size, which is 0.70 μB per atom, changes by −0.20% when squeezed and by +0.19% when stretched, so d ln m/d ln V is 0.20.", "In this method a strain lowers the structure's energy, so it is mechanically unstable, and these results are for it with its symmetry kept."]}, "run_times": {"this_property": ["r²SCAN+U relaxation in a fixed cell, 5 runs (14 atoms, 245 k-points, spin-polarised): from 8 s (1 step) to 34 s (4 steps) on 16 vCPUs, summing to 98 s.", "r²SCAN+U single point with band energies, 3 runs (14 atoms, 245 k-points, bands at 41 k-points, spin-polarised): 12 to 16 s each on 16 vCPUs (AMD EPYC), summing to 41 s.", "Together these used 37 vCPU-minutes."]}}